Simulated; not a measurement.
{"step": "CH3CH(CH3)CH3* → CH3C(CH3)CH3* + H*", "face": "TiN(100)", "about": "Part of a network of reactions for the thermal atomic layer deposition of TiN on itself. The slab was cut from the crystal at rev-vdW-DF2's lattice (a = 4.230 Å), and is 6.4 Å thick, with its lowest 50% of atoms held and N and Ti outermost. In rev-vdW-DF2 it had the lowest surface energy of 6 endings with the film's own formula, of 6 low-index faces that aren't polar, each in its smallest cell. In rev-vdW-DF2's tests of this slab with Cl, CO and an adatom, a finer k-mesh than the energies' moved an energy of adsorption by up to 0.03 eV (1.4%), a wider cell (where the site was the same) by 0.010 eV (0.5%), and more held layers by 0.12 eV (6.2%), where the percentages are of those energies' mean size. Its low work function can bring the program's warning of density in the vacuum, but 7.5 Å more vacuum moved the energies of NH₃, NH₂ and Br by under 0.001 eV (0.1% of their binding). Vibrations are taken on a rigid slab, so by the reduced mass the stretch of a bond to one of its N, other than H's, can be a quarter or more too low.", "method": "Plane-wave PAW DFT in our DFT code. rev-vdW-DF2 made the structures and vibrations, from starts that learned potentials proposed, and r²SCAN+rVV10, optB88-vdW and RPBE are single points on those structures. optB88-vdW is close kin to rev-vdW-DF2, so their agreement shows little, and RPBE has no dispersion, so it binds large fragments too weakly. A star marks what is adsorbed. Each fragment is alone in its cell on a clean face, where a film that grows is crowded and rough. Energies are electronic, with no zero-point energy unless they say so. The slab is Ti48N48, with its lowest 48 atoms held, in a cell of 1.07 nm² by 25 Å, with a dipole correction. Its k-mesh is 2×2 shifted for structures and 3×3 for energies, which are extrapolated from a Gaussian smearing of 0.2 eV. Each energy had a search for lower electronic states. rev-vdW-DF2's also tested for a magnet, and the other methods have spin only where it found one. Wavenumbers are with the slab held still, so by the reduced mass the stretch of a bond to one of its atoms is too low, by up to about half where that atom is much the lighter. Reactants and products are each at their lowest found, and apart, from runs that aren't among those timed here. Free molecules and solids were relaxed in rev-vdW-DF2 too, in cells and meshes of their own, and each method has one cutoff for them and the slab. Atoms count as bonded within 1.22 times the sum of their covalent radii plus 0.1 Å, and hollows of different stacking aren't told apart.", "search": "The learned potential PET-MAD began 18 scans and 40 guesses with the bonds half made, and refined the lowest, which it also tried at 24 other places. Another learned potential climbed from 32 copies of the lowest tops. DFT tried 2 of the lowest paths, and a lower one may exist. Moves between sites and conformers are taken to be faster than the step. One calculator jumped between all these structures, which is the likely cause of any warning on its trajectory's energy.", "known_errors": ["Against 15 barriers of small molecules on Ru, Rh, Ir and NiAl, derived from measurements (three are those of functionals that match molecular beams, one of them RPBE), the mean absolute error was 0.41 eV (46% of the mean size) in rev-vdW-DF2, 0.50 (55%) in r²SCAN+rVV10, 0.35 (39%) in optB88-vdW and 0.16 (18%) in RPBE. On average rev-vdW-DF2 put the 7 from the gas 0.56 eV (77%) too low, the 5 splittings on the surface 0.29 eV (31%) too low and the 3 recombinations 0.28 eV (22%) too high. In rev-vdW-DF2, 29 differences between them of over 0.2 eV (0.87 on average) were 58% off, and 86% had the right sign. So rev-vdW-DF2 missed our pass mark (0.2 eV and 25%, with differences under 50% off and 85% right in sign). RPBE met it. Trends between faces are barely tested. No measured case had a halogen, a precursor or a large ligand, or was on Mo or a silicide.", "A random 162 steps were searched again on PET-MAD alone, about three times as hard and from another seed. In rev-vdW-DF2 its top was over 0.1 eV lower (about 14% of a typical barrier) in 24, and that much higher in 11. Only 10 of the lower ones were converged saddles that lead to the products, and those were at most 0.5 eV lower.", "As a test of the program alone, VASP made r²SCAN+rVV10 single points on the same structures for 1099 steps of smaller fragments without spin. Its barriers differed from our DFT code's by a mean 0.004 eV (0.6% of their mean size), and by at most 0.03."], "outcome": "The top is a saddle that was converged on DFT's forces, with a negative curvature along its mode. DFT relaxations from its two sides gave the structures before and after it. Those could stop at 0.05 eV/Å, so either may be a shelf and no true minimum.", "top_above_the_reactants_eV": {"rev-vdW-DF2": 1.56, "r²SCAN+rVV10": 1.53, "optB88-vdW": 1.62, "RPBE": 2.02, "range": "0.49 eV, 29% of their mean size (0.09 eV without RPBE)"}, "top_above_the_free_molecule_eV": {"rev-vdW-DF2": 1.15, "r²SCAN+rVV10": 1.04, "optB88-vdW": 1.1, "RPBE": 2.25, "range": "1.21 eV, 87% of their mean size (0.11 eV without RPBE)", "signs": "agree"}, "reaction_energy_eV": {"rev-vdW-DF2": 1.08, "r²SCAN+rVV10": 0.82, "optB88-vdW": 0.97, "RPBE": 1.42, "range": "0.60 eV, 56% of their mean size (0.26 eV without RPBE)", "signs": "agree"}, "rates": {"about": "By transition-state theory, at kT/h over the highest in free energy of the top and the two sides, with no tunnelling, diffusion or count of equivalent paths. Where two fragments meet, a constant is per site, and is to be multiplied by both coverages. The adsorbate's atoms vibrate harmonically on a rigid slab, with imaginary modes and those under 50 cm⁻¹ raised to that, which understates the entropy of what is loosely bound.", "°C": [200, 300, 400], "forward": {"rev-vdW-DF2_zero_point_change_to_the_top_eV": -0.14, "rev-vdW-DF2_prefactor_over_the_top_at_300_°C_per_s": "1.5e+11", "log10_rate_constant_per_s": {"rev-vdW-DF2": [-3.9, -1.3, 0.6], "r²SCAN+rVV10": [-3.6, -1.0, 0.8], "optB88-vdW": [-4.6, -1.8, 0.1], "RPBE": [-8.8, -5.3, -2.8], "range": [5.2, 4.3, 3.6], "range_without_RPBE": [1.0, 0.8, 0.7]}}, "backward": {"rev-vdW-DF2_zero_point_change_to_the_top_eV": 0.04, "rev-vdW-DF2_prefactor_over_the_top_at_300_°C_per_s": "4.3e+12", "log10_rate_constant_per_s": {"rev-vdW-DF2": [7.0, 8.0, 8.7], "r²SCAN+rVV10": [4.7, 6.1, 7.0], "optB88-vdW": [5.3, 6.6, 7.5], "RPBE": [5.8, 7.0, 7.8], "range": [2.3, 1.9, 1.7], "range_without_RPBE": [2.3, 1.9, 1.7]}}, "from_the_gas": {"about": "Of an ideal gas that is trapped at every collision, and then either leaves or takes this step, on 15 sites a nm².", "collisions_per_site_and_s_at_10_Pa": [11000.0, 9600.0, 8900.0], "log10_chance_per_collision": {"rev-vdW-DF2": [-15.2, -13.2, -11.7], "r²SCAN+rVV10": [-14.0, -12.2, -10.9], "optB88-vdW": [-14.6, -12.7, -11.3], "RPBE": [-26.9, -22.8, -19.9], "range": [12.9, 10.6, 9.0], "range_without_RPBE": [1.2, 1.0, 0.8]}}}, "in_rev-vdW-DF2": {"apart": {"CH3CH(CH3)CH3*": "no bond to the slab", "CH3C(CH3)CH3*": "C to 1 Ti", "H*": "H to 1 Ti"}, "along_the_path": {"before": {"eV_against_the_top_on_the_structures_mesh": -1.56, "parting_C5–H6_Å": 1.11, "bonded": "no bond to the slab"}, "top": {"eV_against_the_top_on_the_structures_mesh": 0.0, "parting_C5–H6_Å": 1.61, "bonded": "C to 1 Ti; H to 1 N and 1 Ti"}, "after": {"eV_against_the_top_on_the_structures_mesh": -0.06, "parting_C5–H6_Å": 2.01, "bonded": "C to 1 Ti; H to 1 N and 1 Ti"}}, "at_the_top": {"bonds_to_the_slab_Å": {"C5–Ti(s)": [2.52], "H6–N(s)": [1.18], "H6–Ti(s)": [1.93]}, "own_bonds_Å": {"C1–C5": 1.53, "C5–C7": 1.53, "C5–C11": 1.53}, "bader_charge_e": -0.16, "bader_charges_e": {"C1": -0.01, "C5": -0.26, "C7": -0.01, "C11": 0.02}, "work_function_eV": {"clean": 3.17, "with_it": 3.33}, "d_band_centre_of_the_bonded_atoms_when_clean_eV": 0.79, "largest_move_of_a_slab_atom_Å": 0.14, "wavenumbers_cm-1": "362i 36 64 119 185 212 242 260 304 333 369 442 515 776 906 922 927 966 991 1020 1105 1172 1179 1326 1332 1360 1409 1422 1430 1442 1444 1451 1677 2840 2852 2859 2890 2894 2936 2960 2965 2976", "structure_Å": "C1 0.00 0.00 2.86; H2 0.36 1.00 2.57; H3 -1.03 -0.13 2.48; H4 -0.09 -0.01 3.97; C5 0.95 -1.09 2.37; H6 0.09 -1.26 1.02; C7 0.46 -2.46 2.86; H8 -0.55 -2.71 2.48; H9 0.39 -2.50 3.96; H10 1.15 -3.26 2.55; C11 2.34 -0.84 2.96; H12 2.29 -0.85 4.07; H13 3.07 -1.60 2.66; H14 2.75 0.15 2.67; Ti(s) 1.66 -0.94 -0.04; N(s) -0.53 -1.38 0.02"}}, "notes": ["In RPBE the reactant lies above the free molecule at this structure, so that method's rates here mean little.", "No barrier was sought between the gas and its adsorbed state."], "run_times": ["a search for a fragment's poses with the learned potential PET-MAD (110 atoms): 827 s on 16 vCPUs (Intel Xeon).", "a search for a step's saddles with the learned potential PET-MAD (110 atoms): 2,790 s on 16 vCPUs (Intel Xeon).", "rev-vdW-DF2 search for a saddle and its ends in our DFT code, with the learned potential PET-MAD choosing the steps (110 atoms): 799 s on 16 vCPUs (AMD EPYC).", "rev-vdW-DF2 relaxation of a slab in our DFT code (96 atoms): 72 s on 16 vCPUs (Intel Xeon).", "rev-vdW-DF2 single point on a slab in our DFT code, with a search for lower electronic states, 3 runs (96 to 110 atoms): 53 to 1,177 s each on 16 vCPUs (AMD EPYC, Intel Xeon).", "r²SCAN+rVV10 single point on a slab in our DFT code, with a search for lower electronic states, 2 runs (96 to 110 atoms): 141 to 605 s each on 16 vCPUs (AMD EPYC, Intel Xeon).", "optB88-vdW single point on a slab in our DFT code, with a search for lower electronic states, 2 runs (96 to 110 atoms): 53 to 116 s each on 16 vCPUs (AMD EPYC, Intel Xeon).", "RPBE single point on a slab in our DFT code, with a search for lower electronic states, 2 runs (96 to 110 atoms): 125 to 131 s each on 16 vCPUs (Intel Xeon).", "searches for saddles and their ends with a learned potential, and not DFT (110 atoms): 21 s on one shared H100.", "rev-vdW-DF2 force constants of an adsorbate by finite differences in our DFT code, 3 runs (110 atoms): 562 to 679 s each on 16 vCPUs (AMD EPYC, Intel Xeon)."]}